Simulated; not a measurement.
{"material": "amorphous Ti₀.₈Mg₀.₂O₁.₈ on 4H-SiC", "family": "amorphous insulators on GaN and silicon carbide", "design": {"channel": "4H-SiC", "host": "Ti", "guest": "Mg", "share": 0.2, "nitrogen": 0}, "what": "one periodic stack of amorphous Ti₀.₈Mg₀.₂O₁.₈ and 4H-SiC(0001), with two interfaces", "formula": "Mg7Ti28C120H24O75Si120", "method": "Quenched from the melt with the learned potential PET-MAD, and partly relaxed in r²SCAN with the channel's inner planes held. The barriers use this stack's line-up, HSE06 edges for the channel, and dielectric-dependent PBE0 edges for the vibrating glass. The channel is two mirrored halves, whose backs are capped with hydrogen and face each other across a gap.", "check_against_measurements": {"summary": "Barriers for holes were compared with 18 photoemission values from three groups, mostly of simple oxides on GaN. A change of insulator within one group's values was 0.63 eV off, against 1.03 eV for predicting no change, but among the metal oxides alone it was hardly better than predicting no change. Barriers for electrons failed the same check (1.6 eV off, no better than no change), and oxynitrides, the interface's own dipole and the other properties are unchecked.", "properties": {"barrier for holes": {"bar": "missed, with an error in a change of 0.63 eV, where 0.5 was allowed and predicting no change gives 1.03", "least_change_taken_as_resolved": "0.65 eV"}}, "failed": {"barrier for electrons": "an error in a change of 1.63 eV, against a bar of 0.50 and 1.60 for predicting no change"}}, "known_limit": "Against 12 measured cases on GaN and SiC, ten of this method's conduction edges were within about 0.8 eV, as often high as low. MgO's was about 3 eV too low, and that of an oxide of Al and Ti 1.5 eV too high. So a change in the barrier for electrons between insulators was no better than predicting none.", "caveats": ["By our own rule, a cell is partly crystallised if its cations' strongest Bragg peak is over half a perfect crystal's. Glassy ones have 0.15 to 0.4 of it, and some lie between.", "The hybrid's gaps of these glasses can miss those of real films by about 2 eV either way. Silica's is 9.9 eV against a measured 8.9 (Afanas'ev and Stesmans, 2000), and MgO's barriers on GaN are 2.3 eV for holes and 0.1 for electrons, against a measured 1.2 and 2.8 (Supardan and colleagues, 2019)."], "quench_ps": 14.1, "partly_crystallised": false, "strongest_bragg_peak_of_the_cations": 0.312, "barriers_ev": {"electrons": -0.555, "holes": 2.367}, "r2scan_gap_at_one_k_point_ev": 1.684, "largest_force_left_ev_angstrom": 0.062, "structure_from_learned_potential": {"lattice_angstrom": [[9.228, 5.328, 0.0], [-9.228, 5.328, 0.0], [0.0, 0.0, 42.979]], "sites_fractional": [["Si", 0.9925, 0.5018, 0.6378], ["Si", 0.159, 0.8363, 0.6382], ["Si", 0.9933, 0.0002, 0.6384], ["Si", 0.1624, 0.3394, 0.639], ["Si", 0.3316, 0.6688, 0.6373], ["Si", 0.3306, 0.167, 0.6387], ["Si", 0.4917, 0.4986, 0.6369], ["Si", 0.6626, 0.8379, 0.6364], ["Si", 0.4921, 0.9972, 0.6383], ["Si", 0.6618, 0.3381, 0.6382], ["Si", 0.8289, 0.6684, 0.6361], ["Si", 0.8318, 0.1669, 0.6389], ["C", 0.1622, 0.6684, 0.6243], ["C", 0.3283, 0.9998, 0.623], ["C", 0.1624, 0.1693, 0.6249], ["C", 0.3281, 0.5009, 0.6223], ["C", 0.4962, 0.8351, 0.622], ["C", 0.4958, 0.3342, 0.6227], ["C", 0.6608, 0.6677, 0.623], ["C", 0.8303, 0.0024, 0.6225], ["C", 0.6629, 0.168, 0.6253], ["C", 0.8286, 0.5014, 0.6221], ["C", 0.9947, 0.8354, 0.6224], ["C", 0.9952, 0.3354, 0.6236], ["Si", 0.1659, 0.667, 0.5796], ["Si", 0.3324, 0.9998, 0.5794], ["Si", 0.1659, 0.1672, 0.58], ["Si", 0.3323, 0.4998, 0.5789], ["Si", 0.4993, 0.8337, 0.5788], ["Si", 0.4993, 0.3333, 0.5791], ["Si", 0.6656, 0.6667, 0.579], ["Si", 0.8331, 0.0006, 0.579], ["Si", 0.666, 0.1669, 0.58], ["Si", 0.8325, 0.4999, 0.5788], ["Si", 0.9994, 0.8341, 0.5789], ["Si", 0.9992, 0.3335, 0.5795], ["C", 0.1667, 0.5, 0.5645], ["C", 0.3333, 0.8333, 0.5645], ["C", 0.1667, 1.0, 0.5645], ["C", 0.3333, 0.3333, 0.5645], ["C", 0.5, 0.6667, 0.5645], ["C", 0.5, 0.1667, 0.5645], ["C", 0.6667, 0.5, 0.5645], ["C", 0.8333, 0.8333, 0.5645], ["C", 0.6667, 1.0, 0.5645], ["C", 0.8333, 0.3333, 0.5645], ["C", 0.0, 0.6667, 0.5645], ["C", 0.0, 0.1667, 0.5645], ["Si", 0.1667, 0.5, 0.5204], ["Si", 0.3333, 0.8333, 0.5204], ["Si", 0.1667, 1.0, 0.5204], ["Si", 0.3333, 0.3333, 0.5204], ["Si", 0.5, 0.6667, 0.5204], ["Si", 0.5, 0.1667, 0.5204], ["Si", 0.6667, 0.5, 0.5204], ["Si", 0.8333, 0.8333, 0.5204], ["Si", 0.6667, 1.0, 0.5204], ["Si", 0.8333, 0.3333, 0.5204], ["Si", 0.0, 0.6667, 0.5204], ["Si", 0.0, 0.1667, 0.5204], ["C", 0.1667, 0.6667, 0.5058], ["C", 0.3333, 0.0, 0.5058], ["C", 0.1667, 0.1667, 0.5058], ["C", 0.3333, 0.5, 0.5058], ["C", 0.5, 0.8333, 0.5058], ["C", 0.5, 0.3333, 0.5058], ["C", 0.6667, 0.6667, 0.5058], ["C", 0.8333, 0.0, 0.5058], ["C", 0.6667, 0.1667, 0.5058], ["C", 0.8333, 0.5, 0.5058], ["C", 0.0, 0.8333, 0.5058], ["C", 0.0, 0.3333, 0.5058], ["Si", 0.1667, 0.6667, 0.4619], ["Si", 0.3333, 0.0, 0.4619], ["Si", 0.1667, 0.1667, 0.4619], ["Si", 0.3333, 0.5, 0.4619], ["Si", 0.5, 0.8333, 0.4619], ["Si", 0.5, 0.3333, 0.4619], ["Si", 0.6667, 0.6667, 0.4619], ["Si", 0.8333, 0.0, 0.4619], ["Si", 0.6667, 0.1667, 0.4619], ["Si", 0.8333, 0.5, 0.4619], ["Si", 0.0, 0.8333, 0.4619], ["Si", 0.0, 0.3333, 0.4619], ["C", 1.0, 0.5, 0.4473], ["C", 0.1667, 0.8333, 0.4473], ["C", 0.0, 0.0, 0.4473], ["C", 0.1667, 0.3333, 0.4473], ["C", 0.3333, 0.6667, 0.4473], ["C", 0.3333, 0.1667, 0.4473], ["C", 0.5, 0.5, 0.4473], ["C", 0.6667, 0.8333, 0.4473], ["C", 0.5, 1.0, 0.4473], ["C", 0.6667, 0.3333, 0.4473], ["C", 0.8333, 0.6667, 0.4473], ["C", 0.8333, 0.1667, 0.4473], ["Si", 1.0, 0.5, 0.4033], ["Si", 0.1667, 0.8333, 0.4033], ["Si", 0.0, 0.0, 0.4033], ["Si", 0.1667, 0.3333, 0.4033], ["Si", 0.3333, 0.6667, 0.4033], ["Si", 0.3333, 0.1667, 0.4033], ["Si", 0.5, 0.5, 0.4033], ["Si", 0.6667, 0.8333, 0.4033], ["Si", 0.5, 1.0, 0.4033], ["Si", 0.6667, 0.3333, 0.4033], ["Si", 0.8333, 0.6667, 0.4033], ["Si", 0.8333, 0.1667, 0.4033], ["C", 0.1667, 0.6667, 0.3886], ["C", 0.3333, 0.0, 0.3886], ["C", 0.1667, 0.1667, 0.3886], ["C", 0.3333, 0.5, 0.3886], ["C", 0.5, 0.8333, 0.3886], ["C", 0.5, 0.3333, 0.3886], ["C", 0.6667, 0.6667, 0.3886], ["C", 0.8333, 0.0, 0.3886], ["C", 0.6667, 0.1667, 0.3886], ["C", 0.8333, 0.5, 0.3886], ["C", 0.0, 0.8333, 0.3886], ["C", 0.0, 0.3333, 0.3886], ["H", 0.1667, 0.6667, 0.3637], ["H", 0.3333, 0.0, 0.3637], ["H", 0.1667, 0.1667, 0.3637], ["H", 0.3333, 0.5, 0.3637], ["H", 0.5, 0.8333, 0.3637], ["H", 0.5, 0.3333, 0.3637], ["H", 0.6667, 0.6667, 0.3637], ["H", 0.8333, 0.0, 0.3637], ["H", 0.6667, 0.1667, 0.3637], ["H", 0.8333, 0.5, 0.3637], ["H", 0.0, 0.8333, 0.3637], ["H", 0.0, 0.3333, 0.3637], ["Si", 0.0029, 0.5015, 0.0003], ["Si", 0.1705, 0.8368, 0.0006], ["Si", 0.0041, 0.0013, 0.999], ["Si", 0.169, 0.3393, 0.9997], ["Si", 0.3379, 0.6691, 0.9998], ["Si", 0.3398, 0.167, 0.9992], ["Si", 0.4987, 0.5008, 0.9992], ["Si", 0.6686, 0.8357, 0.9998], ["Si", 0.5028, 0.9995, 0.0004], ["Si", 0.6692, 0.3378, 0.9995], ["Si", 0.8397, 0.6717, 0.9988], ["Si", 0.8387, 0.1715, 0.0], ["C", 0.1702, 0.6695, 0.0139], ["C", 0.3368, 0.0008, 0.0152], ["C", 0.1711, 0.17, 0.0127], ["C", 0.3352, 0.5026, 0.0151], ["C", 0.5027, 0.8347, 0.0153], ["C", 0.5019, 0.3357, 0.0141], ["C", 0.6695, 0.6677, 0.013], ["C", 0.8369, 0.0022, 0.0137], ["C", 0.6687, 0.169, 0.0136], ["C", 0.8361, 0.5035, 0.014], ["C", 0.0038, 0.8359, 0.0149], ["C", 0.0028, 0.3359, 0.0156], ["Si", 0.1673, 0.6671, 0.0583], ["Si", 0.3338, 0.0001, 0.0588], ["Si", 0.1675, 0.1673, 0.0577], ["Si", 0.3335, 0.5004, 0.0586], ["Si", 0.5003, 0.8334, 0.0588], ["Si", 0.5, 0.3338, 0.0582], ["Si", 0.6671, 0.6666, 0.0579], ["Si", 0.8341, 0.0004, 0.0581], ["Si", 0.6669, 0.1671, 0.0582], ["Si", 0.8337, 0.5007, 0.0582], ["Si", 0.0005, 0.8337, 0.0586], ["Si", 0.0006, 0.3338, 0.0588], ["C", 0.1667, 0.5, 0.0731], ["C", 0.3333, 0.8333, 0.0731], ["C", 0.1667, 1.0, 0.0731], ["C", 0.3333, 0.3333, 0.0731], ["C", 0.5, 0.6667, 0.0731], ["C", 0.5, 0.1667, 0.0731], ["C", 0.6667, 0.5, 0.0731], ["C", 0.8333, 0.8333, 0.0731], ["C", 0.6667, 1.0, 0.0731], ["C", 0.8333, 0.3333, 0.0731], ["C", 0.0, 0.6667, 0.0731], ["C", 0.0, 0.1667, 0.0731], ["Si", 0.1667, 0.5, 0.1172], ["Si", 0.3333, 0.8333, 0.1172], ["Si", 0.1667, 1.0, 0.1172], ["Si", 0.3333, 0.3333, 0.1172], ["Si", 0.5, 0.6667, 0.1172], ["Si", 0.5, 0.1667, 0.1172], ["Si", 0.6667, 0.5, 0.1172], ["Si", 0.8333, 0.8333, 0.1172], ["Si", 0.6667, 1.0, 0.1172], ["Si", 0.8333, 0.3333, 0.1172], ["Si", 0.0, 0.6667, 0.1172], ["Si", 0.0, 0.1667, 0.1172], ["C", 0.1667, 0.6667, 0.1318], ["C", 0.3333, 0.0, 0.1318], ["C", 0.1667, 0.1667, 0.1318], ["C", 0.3333, 0.5, 0.1318], ["C", 0.5, 0.8333, 0.1318], ["C", 0.5, 0.3333, 0.1318], ["C", 0.6667, 0.6667, 0.1318], ["C", 0.8333, 0.0, 0.1318], ["C", 0.6667, 0.1667, 0.1318], ["C", 0.8333, 0.5, 0.1318], ["C", 0.0, 0.8333, 0.1318], ["C", 0.0, 0.3333, 0.1318], ["Si", 0.1667, 0.6667, 0.1758], ["Si", 0.3333, 0.0, 0.1758], ["Si", 0.1667, 0.1667, 0.1758], ["Si", 0.3333, 0.5, 0.1758], ["Si", 0.5, 0.8333, 0.1758], ["Si", 0.5, 0.3333, 0.1758], ["Si", 0.6667, 0.6667, 0.1758], ["Si", 0.8333, 0.0, 0.1758], ["Si", 0.6667, 0.1667, 0.1758], ["Si", 0.8333, 0.5, 0.1758], ["Si", 0.0, 0.8333, 0.1758], ["Si", 0.0, 0.3333, 0.1758], ["C", 1.0, 0.5, 0.1903], ["C", 0.1667, 0.8333, 0.1903], ["C", 0.0, 0.0, 0.1903], ["C", 0.1667, 0.3333, 0.1903], ["C", 0.3333, 0.6667, 0.1903], ["C", 0.3333, 0.1667, 0.1903], ["C", 0.5, 0.5, 0.1903], ["C", 0.6667, 0.8333, 0.1903], ["C", 0.5, 1.0, 0.1903], ["C", 0.6667, 0.3333, 0.1903], ["C", 0.8333, 0.6667, 0.1903], ["C", 0.8333, 0.1667, 0.1903], ["Si", 1.0, 0.5, 0.2343], ["Si", 0.1667, 0.8333, 0.2343], ["Si", 0.0, 0.0, 0.2343], ["Si", 0.1667, 0.3333, 0.2343], ["Si", 0.3333, 0.6667, 0.2343], ["Si", 0.3333, 0.1667, 0.2343], ["Si", 0.5, 0.5, 0.2343], ["Si", 0.6667, 0.8333, 0.2343], ["Si", 0.5, 1.0, 0.2343], ["Si", 0.6667, 0.3333, 0.2343], ["Si", 0.8333, 0.6667, 0.2343], ["Si", 0.8333, 0.1667, 0.2343], ["C", 0.1667, 0.6667, 0.249], ["C", 0.3333, 0.0, 0.249], ["C", 0.1667, 0.1667, 0.249], ["C", 0.3333, 0.5, 0.249], ["C", 0.5, 0.8333, 0.249], ["C", 0.5, 0.3333, 0.249], ["C", 0.6667, 0.6667, 0.249], ["C", 0.8333, 0.0, 0.249], ["C", 0.6667, 0.1667, 0.249], ["C", 0.8333, 0.5, 0.249], ["C", 0.0, 0.8333, 0.249], ["C", 0.0, 0.3333, 0.249], ["H", 0.1667, 0.6667, 0.2739], ["H", 0.3333, 0.0, 0.2739], ["H", 0.1667, 0.1667, 0.2739], ["H", 0.3333, 0.5, 0.2739], ["H", 0.5, 0.8333, 0.2739], ["H", 0.5, 0.3333, 0.2739], ["H", 0.6667, 0.6667, 0.2739], ["H", 0.8333, 0.0, 0.2739], ["H", 0.6667, 0.1667, 0.2739], ["H", 0.8333, 0.5, 0.2739], ["H", 0.0, 0.8333, 0.2739], ["H", 0.0, 0.3333, 0.2739], ["O", 0.8904, 0.1971, 0.7366], ["O", 0.352, 0.672, 0.9616], ["O", 0.2996, 0.404, 0.8495], ["Ti", 0.5412, 0.9489, 0.8067], ["O", 0.9116, 0.3853, 0.7938], ["O", 0.6615, 0.8454, 0.6745], ["O", 0.6621, 0.5222, 0.7259], ["O", 0.1768, 0.8504, 0.9612], ["O", 0.1631, 0.9508, 0.73], ["O", 0.0952, 0.1284, 0.8668], ["Ti", 0.1629, 0.3281, 0.882], ["Ti", 0.2649, 0.6815, 0.7619], ["O", 0.4828, 0.6683, 0.722], ["O", 0.4538, 0.1729, 0.7321], ["Ti", 0.5605, 0.1953, 0.858], ["O", 0.0187, 0.1982, 0.7944], ["Mg", 0.4725, 0.3307, 0.7037], ["Ti", 0.7984, 0.2599, 0.7625], ["O", 0.3451, 0.1668, 0.6758], ["O", 0.9315, 0.5685, 0.8424], ["O", 0.6537, 0.9662, 0.7249], ["O", 0.0698, 0.9602, 0.7883], ["Ti", 0.8541, 0.0159, 0.8901], ["O", 0.7868, 0.5843, 0.7896], ["Ti", 0.317, 0.4997, 0.7066], ["Ti", 0.9452, 0.0202, 0.7755], ["O", 0.5791, 0.8298, 0.8324], ["O", 0.8543, 0.3637, 0.9118], ["O", 0.8385, 0.0596, 0.8492], ["Ti", 0.2046, 0.0502, 0.8699], ["O", 0.005, 0.4954, 0.9625], ["O", 0.0445, 0.3742, 0.8468], ["Ti", 0.127, 0.5583, 0.8258], ["O", 0.8557, 0.1905, 0.9624], ["O", 0.3563, 0.1471, 0.9617], ["Ti", 0.4252, 0.3795, 0.8277], ["O", 0.1809, 0.5102, 0.7334], ["O", 0.7766, 0.83, 0.7818], ["O", 0.3766, 0.0138, 0.7923], ["Ti", 0.3421, 0.4996, 0.9345], ["O", 0.6643, 0.3622, 0.6764], ["Mg", 0.1839, 0.6715, 0.8999], ["O", 0.8498, 0.1637, 0.677], ["Ti", 0.8928, 0.219, 0.8264], ["O", 0.3495, 0.2846, 0.7897], ["Ti", 0.9932, 0.8407, 0.935], ["O", 0.373, 0.1837, 0.8507], ["Ti", 0.4839, 0.8312, 0.7051], ["O", 0.9758, 0.9884, 0.6764], ["O", 0.3462, 0.6707, 0.6749], ["Ti", 0.0166, 0.8695, 0.707], ["O", 0.1431, 0.8906, 0.8445], ["O", 0.6553, 0.8391, 0.962], ["Mg", 0.3293, 0.0002, 0.7028], ["O", 0.3699, 0.8634, 0.9104], ["O", 0.4759, 0.4945, 0.9613], ["Ti", 0.5219, 0.8328, 0.9342], ["O", 0.2483, 0.6759, 0.854], ["O", 0.7474, 0.262, 0.8414], ["O", 0.8248, 0.6646, 0.6743], ["O", 0.8638, 0.6924, 0.9606], ["O", 0.7945, 0.7403, 0.8478], ["Ti", 0.4473, 0.1935, 0.7717], ["Mg", 0.6467, 0.6694, 0.6956], ["Ti", 0.9836, 0.3431, 0.9374], ["O", 0.3311, 0.8159, 0.728], ["O", 0.4752, 0.9742, 0.6761], ["O", 0.3276, 0.368, 0.7295], ["O", 0.168, 0.3608, 0.9617], ["O", 0.0232, 0.7134, 0.9035], ["O", 0.83, 0.3882, 0.7298], ["O", 0.9683, 0.495, 0.6761], ["Ti", 0.8778, 0.6634, 0.8745], ["O", 0.1626, 0.3665, 0.6768], ["Mg", 0.4692, 0.8286, 0.8711], ["O", 0.8059, 0.8156, 0.7219], ["Mg", 0.2128, 0.3543, 0.77], ["O", 0.4815, 0.4949, 0.6752], ["O", 0.1442, 0.713, 0.7903], ["Ti", 0.8282, 0.018, 0.7088], ["O", 0.6619, 0.9413, 0.9016], ["O", 0.7215, 0.0852, 0.7914], ["O", 0.8966, 0.8672, 0.9019], ["O", 0.156, 0.4742, 0.9092], ["Mg", 0.9925, 0.3544, 0.7039], ["Ti", 0.6977, 0.3707, 0.9202], ["O", 0.6683, 0.3487, 0.9617], ["O", 0.4916, 0.9813, 0.9617], ["Ti", 0.3363, 0.9924, 0.938], ["Ti", 0.1802, 0.8952, 0.8035], ["O", 0.5541, 0.2035, 0.8999], ["O", 0.9376, 0.6774, 0.73], ["O", 0.4945, 0.0064, 0.8458], ["O", 0.4527, 0.6689, 0.909], ["O", 0.9736, 0.1952, 0.9065], ["O", 0.9931, 0.0481, 0.7358], ["O", 0.3053, 0.3495, 0.9079], ["O", 0.2246, 0.5273, 0.7937], ["O", 0.7276, 0.5274, 0.8958], ["Ti", 0.7795, 0.444, 0.8148], ["Ti", 0.6761, 0.7364, 0.8182], ["O", 0.6078, 0.3864, 0.8375], ["O", 0.1458, 0.8491, 0.6758], ["O", 0.6404, 0.2853, 0.7808], ["O", 0.4399, 0.8013, 0.7804], ["Ti", 0.7857, 0.6714, 0.7517], ["Ti", 0.82, 0.5065, 0.7016], ["O", 0.2039, 0.9991, 0.9106], ["O", 0.0075, 0.9854, 0.961], ["O", 0.5275, 0.5608, 0.8104]]}, "structure_after_r2scan": {"lattice_angstrom": [[9.228, 5.328, 0.0], [-9.228, 5.328, 0.0], [0.0, 0.0, 42.979]], "sites_fractional": [["Si", 0.993, 0.4991, 0.6375], ["Si", 0.1603, 0.8333, 0.6376], ["Si", 0.994, 0.9977, 0.6386], ["Si", 0.1637, 0.3372, 0.6386], ["Si", 0.3327, 0.667, 0.6374], ["Si", 0.3311, 0.1646, 0.6387], ["Si", 0.4923, 0.4963, 0.637], ["Si", 0.6634, 0.8355, 0.6367], ["Si", 0.4932, 0.9951, 0.6384], ["Si", 0.6619, 0.335, 0.6379], ["Si", 0.8299, 0.6656, 0.6362], ["Si", 0.8328, 0.164, 0.6389], ["C", 0.1631, 0.6659, 0.6243], ["C", 0.3294, 0.9981, 0.6231], ["C", 0.163, 0.167, 0.6251], ["C", 0.3293, 0.4994, 0.6225], ["C", 0.4973, 0.8333, 0.6223], ["C", 0.4959, 0.3321, 0.6229], ["C", 0.6618, 0.6656, 0.6235], ["C", 0.8308, 0.9997, 0.6228], ["C", 0.6638, 0.1657, 0.6256], ["C", 0.8289, 0.499, 0.6222], ["C", 0.9955, 0.8333, 0.6226], ["C", 0.996, 0.3331, 0.6237], ["Si", 0.1661, 0.6665, 0.5795], ["Si", 0.3327, 0.9995, 0.5793], ["Si", 0.1659, 0.1667, 0.58], ["Si", 0.3325, 0.4996, 0.5789], ["Si", 0.4995, 0.8334, 0.5789], ["Si", 0.4992, 0.3329, 0.5791], ["Si", 0.6656, 0.6664, 0.5791], ["Si", 0.8331, 0.0001, 0.5791], ["Si", 0.6662, 0.1664, 0.58], ["Si", 0.8325, 0.4996, 0.5787], ["Si", 0.9993, 0.8337, 0.5789], ["Si", 0.9992, 0.3331, 0.5794], ["C", 0.1667, 0.5, 0.5645], ["C", 0.3333, 0.8333, 0.5645], ["C", 0.1667, 1.0, 0.5645], ["C", 0.3333, 0.3333, 0.5645], ["C", 0.5, 0.6667, 0.5645], ["C", 0.5, 0.1667, 0.5645], ["C", 0.6667, 0.5, 0.5645], ["C", 0.8333, 0.8333, 0.5645], ["C", 0.6667, 1.0, 0.5645], ["C", 0.8333, 0.3333, 0.5645], ["C", 0.0, 0.6667, 0.5645], ["C", 0.0, 0.1667, 0.5645], ["Si", 0.1667, 0.5, 0.5204], ["Si", 0.3333, 0.8333, 0.5204], ["Si", 0.1667, 1.0, 0.5204], ["Si", 0.3333, 0.3333, 0.5204], ["Si", 0.5, 0.6667, 0.5204], ["Si", 0.5, 0.1667, 0.5204], ["Si", 0.6667, 0.5, 0.5204], ["Si", 0.8333, 0.8333, 0.5204], ["Si", 0.6667, 1.0, 0.5204], ["Si", 0.8333, 0.3333, 0.5204], ["Si", 0.0, 0.6667, 0.5204], ["Si", 0.0, 0.1667, 0.5204], ["C", 0.1667, 0.6667, 0.5058], ["C", 0.3333, 0.0, 0.5058], ["C", 0.1667, 0.1667, 0.5058], ["C", 0.3333, 0.5, 0.5058], ["C", 0.5, 0.8333, 0.5058], ["C", 0.5, 0.3333, 0.5058], ["C", 0.6667, 0.6667, 0.5058], ["C", 0.8333, 0.0, 0.5058], ["C", 0.6667, 0.1667, 0.5058], ["C", 0.8333, 0.5, 0.5058], ["C", 0.0, 0.8333, 0.5058], ["C", 0.0, 0.3333, 0.5058], ["Si", 0.1667, 0.6667, 0.4619], ["Si", 0.3333, 0.0, 0.4619], ["Si", 0.1667, 0.1667, 0.4619], ["Si", 0.3333, 0.5, 0.4619], ["Si", 0.5, 0.8333, 0.4619], ["Si", 0.5, 0.3333, 0.4619], ["Si", 0.6667, 0.6667, 0.4619], ["Si", 0.8333, 0.0, 0.4619], ["Si", 0.6667, 0.1667, 0.4619], ["Si", 0.8333, 0.5, 0.4619], ["Si", 0.0, 0.8333, 0.4619], ["Si", 0.0, 0.3333, 0.4619], ["C", 1.0, 0.5, 0.4473], ["C", 0.1667, 0.8333, 0.4473], ["C", 0.0, 0.0, 0.4473], ["C", 0.1667, 0.3333, 0.4473], ["C", 0.3333, 0.6667, 0.4473], ["C", 0.3333, 0.1667, 0.4473], ["C", 0.5, 0.5, 0.4473], ["C", 0.6667, 0.8333, 0.4473], ["C", 0.5, 1.0, 0.4473], ["C", 0.6667, 0.3333, 0.4473], ["C", 0.8333, 0.6667, 0.4473], ["C", 0.8333, 0.1667, 0.4473], ["Si", 1.0, 0.5, 0.4033], ["Si", 0.1667, 0.8333, 0.4033], ["Si", 0.0, 0.0, 0.4033], ["Si", 0.1667, 0.3333, 0.4033], ["Si", 0.3333, 0.6667, 0.4033], ["Si", 0.3333, 0.1667, 0.4033], ["Si", 0.5, 0.5, 0.4033], ["Si", 0.6667, 0.8333, 0.4033], ["Si", 0.5, 1.0, 0.4033], ["Si", 0.6667, 0.3333, 0.4033], ["Si", 0.8333, 0.6667, 0.4033], ["Si", 0.8333, 0.1667, 0.4033], ["C", 0.1667, 0.6667, 0.3886], ["C", 0.3333, 0.0, 0.3886], ["C", 0.1667, 0.1667, 0.3886], ["C", 0.3333, 0.5, 0.3886], ["C", 0.5, 0.8333, 0.3886], ["C", 0.5, 0.3333, 0.3886], ["C", 0.6667, 0.6667, 0.3886], ["C", 0.8333, 0.0, 0.3886], ["C", 0.6667, 0.1667, 0.3886], ["C", 0.8333, 0.5, 0.3886], ["C", 0.0, 0.8333, 0.3886], ["C", 0.0, 0.3333, 0.3886], ["H", 0.1667, 0.6667, 0.3637], ["H", 0.3333, 0.0, 0.3637], ["H", 0.1667, 0.1667, 0.3637], ["H", 0.3333, 0.5, 0.3637], ["H", 0.5, 0.8333, 0.3637], ["H", 0.5, 0.3333, 0.3637], ["H", 0.6667, 0.6667, 0.3637], ["H", 0.8333, 0.0, 0.3637], ["H", 0.6667, 0.1667, 0.3637], ["H", 0.8333, 0.5, 0.3637], ["H", 0.0, 0.8333, 0.3637], ["H", 0.0, 0.3333, 0.3637], ["Si", 0.0034, 0.4996, 0.0001], ["Si", 0.1702, 0.8345, 0.0009], ["Si", 0.0046, 0.9995, 0.9993], ["Si", 0.1698, 0.3372, 0.0], ["Si", 0.3382, 0.667, 1.0], ["Si", 0.3403, 0.1649, 0.9992], ["Si", 0.4992, 0.4989, 0.9994], ["Si", 0.6687, 0.8344, 0.0001], ["Si", 0.5029, 0.9976, 0.0007], ["Si", 0.6699, 0.3361, 0.9995], ["Si", 0.8399, 0.67, 0.9989], ["Si", 0.8396, 0.1698, 0.0], ["C", 0.1703, 0.6676, 0.0138], ["C", 0.3369, 0.999, 0.0152], ["C", 0.1718, 0.1684, 0.0127], ["C", 0.3357, 0.501, 0.0152], ["C", 0.5029, 0.8331, 0.0154], ["C", 0.5026, 0.334, 0.014], ["C", 0.6697, 0.6664, 0.013], ["C", 0.8374, 0.0008, 0.0137], ["C", 0.6694, 0.1675, 0.0135], ["C", 0.8368, 0.502, 0.0139], ["C", 0.0039, 0.8343, 0.015], ["C", 0.0034, 0.3344, 0.0156], ["Si", 0.1673, 0.6667, 0.0583], ["Si", 0.3338, 0.9997, 0.0588], ["Si", 0.1677, 0.167, 0.0578], ["Si", 0.3335, 0.5001, 0.0587], ["Si", 0.5002, 0.833, 0.0588], ["Si", 0.5001, 0.3334, 0.0582], ["Si", 0.6671, 0.6663, 0.0579], ["Si", 0.8342, 0.0001, 0.0581], ["Si", 0.667, 0.1668, 0.0581], ["Si", 0.8338, 0.5005, 0.0581], ["Si", 0.0005, 0.8333, 0.0587], ["Si", 0.0006, 0.3335, 0.0588], ["C", 0.1667, 0.5, 0.0731], ["C", 0.3333, 0.8333, 0.0731], ["C", 0.1667, 1.0, 0.0731], ["C", 0.3333, 0.3333, 0.0731], ["C", 0.5, 0.6667, 0.0731], ["C", 0.5, 0.1667, 0.0731], ["C", 0.6667, 0.5, 0.0731], ["C", 0.8333, 0.8333, 0.0731], ["C", 0.6667, 1.0, 0.0731], ["C", 0.8333, 0.3333, 0.0731], ["C", 0.0, 0.6667, 0.0731], ["C", 0.0, 0.1667, 0.0731], ["Si", 0.1667, 0.5, 0.1172], ["Si", 0.3333, 0.8333, 0.1172], ["Si", 0.1667, 1.0, 0.1172], ["Si", 0.3333, 0.3333, 0.1172], ["Si", 0.5, 0.6667, 0.1172], ["Si", 0.5, 0.1667, 0.1172], ["Si", 0.6667, 0.5, 0.1172], ["Si", 0.8333, 0.8333, 0.1172], ["Si", 0.6667, 1.0, 0.1172], ["Si", 0.8333, 0.3333, 0.1172], ["Si", 0.0, 0.6667, 0.1172], ["Si", 0.0, 0.1667, 0.1172], ["C", 0.1667, 0.6667, 0.1318], ["C", 0.3333, 0.0, 0.1318], ["C", 0.1667, 0.1667, 0.1318], ["C", 0.3333, 0.5, 0.1318], ["C", 0.5, 0.8333, 0.1318], ["C", 0.5, 0.3333, 0.1318], ["C", 0.6667, 0.6667, 0.1318], ["C", 0.8333, 0.0, 0.1318], ["C", 0.6667, 0.1667, 0.1318], ["C", 0.8333, 0.5, 0.1318], ["C", 0.0, 0.8333, 0.1318], ["C", 0.0, 0.3333, 0.1318], ["Si", 0.1667, 0.6667, 0.1758], ["Si", 0.3333, 0.0, 0.1758], ["Si", 0.1667, 0.1667, 0.1758], ["Si", 0.3333, 0.5, 0.1758], ["Si", 0.5, 0.8333, 0.1758], ["Si", 0.5, 0.3333, 0.1758], ["Si", 0.6667, 0.6667, 0.1758], ["Si", 0.8333, 0.0, 0.1758], ["Si", 0.6667, 0.1667, 0.1758], ["Si", 0.8333, 0.5, 0.1758], ["Si", 0.0, 0.8333, 0.1758], ["Si", 0.0, 0.3333, 0.1758], ["C", 1.0, 0.5, 0.1903], ["C", 0.1667, 0.8333, 0.1903], ["C", 0.0, 0.0, 0.1903], ["C", 0.1667, 0.3333, 0.1903], ["C", 0.3333, 0.6667, 0.1903], ["C", 0.3333, 0.1667, 0.1903], ["C", 0.5, 0.5, 0.1903], ["C", 0.6667, 0.8333, 0.1903], ["C", 0.5, 1.0, 0.1903], ["C", 0.6667, 0.3333, 0.1903], ["C", 0.8333, 0.6667, 0.1903], ["C", 0.8333, 0.1667, 0.1903], ["Si", 1.0, 0.5, 0.2343], ["Si", 0.1667, 0.8333, 0.2343], ["Si", 0.0, 0.0, 0.2343], ["Si", 0.1667, 0.3333, 0.2343], ["Si", 0.3333, 0.6667, 0.2343], ["Si", 0.3333, 0.1667, 0.2343], ["Si", 0.5, 0.5, 0.2343], ["Si", 0.6667, 0.8333, 0.2343], ["Si", 0.5, 1.0, 0.2343], ["Si", 0.6667, 0.3333, 0.2343], ["Si", 0.8333, 0.6667, 0.2343], ["Si", 0.8333, 0.1667, 0.2343], ["C", 0.1667, 0.6667, 0.249], ["C", 0.3333, 0.0, 0.249], ["C", 0.1667, 0.1667, 0.249], ["C", 0.3333, 0.5, 0.249], ["C", 0.5, 0.8333, 0.249], ["C", 0.5, 0.3333, 0.249], ["C", 0.6667, 0.6667, 0.249], ["C", 0.8333, 0.0, 0.249], ["C", 0.6667, 0.1667, 0.249], ["C", 0.8333, 0.5, 0.249], ["C", 0.0, 0.8333, 0.249], ["C", 0.0, 0.3333, 0.249], ["H", 0.1667, 0.6667, 0.2739], ["H", 0.3333, 0.0, 0.2739], ["H", 0.1667, 0.1667, 0.2739], ["H", 0.3333, 0.5, 0.2739], ["H", 0.5, 0.8333, 0.2739], ["H", 0.5, 0.3333, 0.2739], ["H", 0.6667, 0.6667, 0.2739], ["H", 0.8333, 0.0, 0.2739], ["H", 0.6667, 0.1667, 0.2739], ["H", 0.8333, 0.5, 0.2739], ["H", 0.0, 0.8333, 0.2739], ["H", 0.0, 0.3333, 0.2739], ["O", 0.9053, 0.201, 0.7354], ["O", 0.3524, 0.6684, 0.9616], ["O", 0.3069, 0.3943, 0.8494], ["Ti", 0.5531, 0.9364, 0.8072], ["O", 0.9182, 0.3734, 0.7933], ["O", 0.6628, 0.8409, 0.6752], ["O", 0.6622, 0.5153, 0.7261], ["O", 0.1754, 0.8459, 0.9615], ["O", 0.1592, 0.9437, 0.729], ["O", 0.1037, 0.1228, 0.8662], ["Ti", 0.1674, 0.3196, 0.8818], ["Ti", 0.2751, 0.6717, 0.7612], ["O", 0.4832, 0.6651, 0.7226], ["O", 0.4558, 0.1653, 0.7319], ["Ti", 0.5657, 0.1818, 0.8577], ["O", 0.0271, 0.1871, 0.7958], ["Mg", 0.4732, 0.325, 0.7036], ["Ti", 0.8064, 0.2492, 0.7618], ["O", 0.3447, 0.1627, 0.6759], ["O", 0.9359, 0.55, 0.842], ["O", 0.661, 0.9652, 0.7254], ["O", 0.0868, 0.9527, 0.7889], ["Ti", 0.8514, 0.0109, 0.8918], ["O", 0.7918, 0.5708, 0.7892], ["Ti", 0.3197, 0.4952, 0.7061], ["Ti", 0.9541, 0.0061, 0.7783], ["O", 0.5901, 0.8178, 0.8336], ["O", 0.8603, 0.3596, 0.911], ["O", 0.844, 0.0473, 0.8498], ["Ti", 0.2074, 0.0391, 0.8694], ["O", 0.007, 0.4912, 0.9623], ["O", 0.0501, 0.3628, 0.8467], ["Ti", 0.1342, 0.5436, 0.825], ["O", 0.8587, 0.1872, 0.9623], ["O", 0.3566, 0.1422, 0.9617], ["Ti", 0.4316, 0.3666, 0.8281], ["O", 0.1843, 0.5111, 0.732], ["O", 0.7853, 0.8164, 0.7832], ["O", 0.386, 0.0033, 0.7921], ["Ti", 0.3441, 0.4948, 0.9345], ["O", 0.6627, 0.3562, 0.6764], ["Mg", 0.1841, 0.6647, 0.8991], ["O", 0.8532, 0.1598, 0.6771], ["Ti", 0.8972, 0.2049, 0.8265], ["O", 0.3567, 0.2727, 0.7901], ["Ti", 0.9927, 0.8384, 0.9354], ["O", 0.3785, 0.1718, 0.8509], ["Ti", 0.4882, 0.8303, 0.7048], ["O", 0.9765, 0.9827, 0.6771], ["O", 0.3495, 0.6696, 0.6753], ["Ti", 0.0162, 0.8546, 0.7053], ["O", 0.1536, 0.8784, 0.8446], ["O", 0.655, 0.8373, 0.9622], ["Mg", 0.3286, 0.9962, 0.7023], ["O", 0.3672, 0.8554, 0.9106], ["O", 0.4766, 0.4915, 0.9615], ["Ti", 0.5195, 0.8277, 0.9348], ["O", 0.2536, 0.6633, 0.8536], ["O", 0.7523, 0.2475, 0.8411], ["O", 0.8276, 0.6604, 0.6747], ["O", 0.8643, 0.6899, 0.9607], ["O", 0.8061, 0.7286, 0.8487], ["Ti", 0.4531, 0.1817, 0.7716], ["Mg", 0.649, 0.6651, 0.6961], ["Ti", 0.9886, 0.3392, 0.9375], ["O", 0.3399, 0.8167, 0.7295], ["O", 0.4772, 0.9713, 0.6765], ["O", 0.3293, 0.3641, 0.7298], ["O", 0.1698, 0.3574, 0.9618], ["O", 0.0226, 0.7075, 0.9027], ["O", 0.8269, 0.3792, 0.73], ["O", 0.9685, 0.4902, 0.676], ["Ti", 0.8797, 0.638, 0.8735], ["O", 0.1659, 0.3636, 0.6767], ["Mg", 0.4712, 0.8143, 0.8713], ["O", 0.8098, 0.808, 0.7223], ["Mg", 0.2178, 0.3374, 0.7707], ["O", 0.4829, 0.492, 0.6756], ["O", 0.1529, 0.6997, 0.7899], ["Ti", 0.8347, 0.015, 0.7091], ["O", 0.6597, 0.9389, 0.9023], ["O", 0.7348, 0.0742, 0.7914], ["O", 0.8947, 0.8704, 0.9041], ["O", 0.1606, 0.4693, 0.909], ["Mg", 0.9969, 0.3517, 0.7026], ["Ti", 0.7001, 0.3592, 0.92], ["O", 0.6705, 0.3447, 0.9615], ["O", 0.4901, 0.9768, 0.9619], ["Ti", 0.3347, 0.9866, 0.9382], ["Ti", 0.1928, 0.882, 0.8038], ["O", 0.5598, 0.1912, 0.8996], ["O", 0.9409, 0.667, 0.7299], ["O", 0.4988, 0.9917, 0.8456], ["O", 0.455, 0.6639, 0.9092], ["O", 0.9805, 0.191, 0.9068], ["O", 0.9888, 0.0408, 0.739], ["O", 0.3094, 0.3444, 0.9082], ["O", 0.2331, 0.5143, 0.793], ["O", 0.7252, 0.5128, 0.8961], ["Ti", 0.7828, 0.4288, 0.8136], ["Ti", 0.6852, 0.7233, 0.8193], ["O", 0.6151, 0.3741, 0.8379], ["O", 0.1488, 0.8418, 0.6754], ["O", 0.6454, 0.2706, 0.7812], ["O", 0.4509, 0.7908, 0.7813], ["Ti", 0.7905, 0.662, 0.7514], ["Ti", 0.8188, 0.4954, 0.7012], ["O", 0.2033, 0.9931, 0.9106], ["O", 0.0099, 0.9833, 0.9614], ["O", 0.5371, 0.5487, 0.8113]]}, "definitions": "The barrier for holes is the channel's valence edge less the insulator's, and that for electrons is the insulator's conduction edge less the channel's. By our own rule, the glass's valence edge passes over one filled level for every 20 anions, which in oxides usually puts it 0.2 to 0.7 eV under the highest, and with nitrogen can put it further. Its conduction edge passes over up to as many empty levels that are spread over fewer than ten atoms.", "run_times": ["r²SCAN and HSE06 on the channel's crystal (8 atoms): 8 s on 16 vCPUs (Intel Xeon).", "melt, quench and vibrations of the glass with PET-MAD, 6 runs (112 atoms): 972 to 2,424 s each on 4 vCPUs (AMD EPYC, Intel Xeon).", "r²SCAN relaxation of the glass in the DFT code, 6 runs (112 atoms): 148 to 806 s each on 16 vCPUs (AMD EPYC).", "levels of the glass in the DFT code, once with HSE06 and twice with dielectric-dependent PBE0, 6 runs (112 atoms): 353 to 775 s each on 16 vCPUs (AMD EPYC, Intel Xeon).", "melt and quench of the insulator on the channel with PET-MAD, 10 runs (278 atoms): 1,102 to 1,633 s each on 16 vCPUs (AMD EPYC).", "r²SCAN relaxation of the stack in the DFT code, 10 runs (374 atoms): 204 to 408 s each on 16 vCPUs (AMD EPYC, Intel Xeon)."]}